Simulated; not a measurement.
{"formula": "ZrPd12Al3", "space_group": "P4/mmm", "property": "electric field gradients and quadrupole couplings", "method": {"name": "r²SCAN", "program": "our DFT code", "known_error": "In our tests on 74 crystals, 83 quadrupole couplings of various elements lay typically 10% from the measured ones, and within 25% four times in five, though small ones can be far off."}, "notes": ["The gradients are for atoms at rest. Vzz is the tensor's principal value of largest size. A coupling is the size of eQVzz/h, for the isotope's tabulated quadrupole moment Q (Stone, IAEA, INDC(NDS)-0833, 2021). A site's number counts its element's sites in the structure's order."], "caution": "Some of these results are doubtful; see the notes after them.", "values": {"sites": {"Zr": {"Vzz_1e21_V_per_m2": -0.12, "asymmetry": 0.0, "isotope": "91Zr", "quadrupole_coupling_size_MHz": 0.492, "highest_NQR_line_MHz": 0.147}, "Pd1": {"Vzz_1e21_V_per_m2": -12.3, "asymmetry": 0.0, "isotope": "105Pd", "quadrupole_coupling_size_MHz": 196, "highest_NQR_line_MHz": 58.7}, "Pd2": {"Vzz_1e21_V_per_m2": -4.2, "asymmetry": 0.0, "isotope": "105Pd", "quadrupole_coupling_size_MHz": 67.0, "highest_NQR_line_MHz": 20.1}, "Pd3": {"Vzz_1e21_V_per_m2": -4.25, "asymmetry": 0.0, "isotope": "105Pd", "quadrupole_coupling_size_MHz": 67.8, "highest_NQR_line_MHz": 20.4}, "Pd4": {"Vzz_1e21_V_per_m2": -7.44, "asymmetry": 0.18, "isotope": "105Pd", "quadrupole_coupling_size_MHz": 119, "highest_NQR_line_MHz": 35.4}, "Pd5": {"Vzz_1e21_V_per_m2": -5.04, "asymmetry": 0.05, "isotope": "105Pd", "quadrupole_coupling_size_MHz": 80.5, "highest_NQR_line_MHz": 24.1}, "Al1": {"Vzz_1e21_V_per_m2": -0.05, "asymmetry": 0.0, "Vzz_axis": "along c", "isotope": "27Al", "quadrupole_coupling_size_MHz": 0.193, "highest_NQR_line_MHz": 0.058}, "Al2": {"Vzz_1e21_V_per_m2": 0.01}}}, "structure": {"cell": {"a": 3.928, "c": 15.448}, "sites": [["Zr", "1a", 0, 0, 0], ["Pd", "1c", 0.5, 0.5, 0], ["Pd", "1d", 0.5, 0.5, 0.5], ["Pd", "2h", 0.5, 0.5, 0.2536], ["Pd", "4i", 0, 0.5, 0.1308], ["Pd", "4i", 0, 0.5, 0.3771], ["Al", "1b", 0, 0, 0.5], ["Al", "2g", 0, 0, 0.2577]], "relaxed_in": "r²SCAN", "starting_structure": "a guess, made by putting other elements into a structure that a learned potential had relaxed, and scaling its cell"}, "ground_state": {"method": "r²SCAN", "program": "our DFT code", "energy_above_hull_meV_per_atom": 32, "magnetic_order": "none"}, "notes_on_the_results": {"notes": ["At Al1, a coarser mesh of k-points changes the gradient by 12%.", "By Löwdin's projections, Al1's p orbital along the axis of Vzz holds 0.67 electrons, and the two across it 0.68 each on average; Al2's p orbital along the axis of Vzz holds 0.68 electrons, and the two across it 0.67 each on average. These counts move charge from anions to cations, so they compare only between sites with like neighbours, and to about 0.03 electron. In our tests an imbalance of under 0.2 electron followed the gradient poorly.", "The gradient at Pd1, Pd2, Pd3, Pd4 and Pd5 is what is left of large parts that cancel. In our repeats of gradients over 0.3 × 10²¹ V/m² that passed our other checks, our DFT code's and VASP's sizes differed by over a quarter at 3 of 36 sites of Pd and 12 of 55 of Pt.", "At Zr, Pd1, Pd2, Pd3, Pd4 and Pd5, a coarser mesh of k-points may change the gradient by up to a quarter, or by 0.04 × 10²¹ V/m² where it is small.", "At Al2 the asymmetry comes out as 0.00, with Vzz along c, and 27Al's coupling and highest NQR line as 0.02 and 0.006 MHz. Only Vzz is given as a value, and it shows only that the gradient is near zero, since in a metal so small a one may be mostly the k-mesh's noise."]}, "run_times": {"this_property": ["Our DFT code, r²SCAN single point with electric field gradients (16 atoms, 768 k-points): 17 s on 16 vCPUs (Intel Xeon).", "Our DFT code, r²SCAN single point with electric field gradients (16 atoms, 392 k-points): 36 s on 4 vCPUs (Intel Xeon).", "Our DFT code, r²SCAN single point (16 atoms, 864 k-points): 14 s on 16 vCPUs (AMD EPYC).", "Together these used 11 vCPU-minutes."]}}